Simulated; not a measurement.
{"material": "Al on BP(110)", "family": "semiconductors under one contact", "design": {"semiconductor": "BP", "face": "(110)", "contact": "Al"}, "name": "Al on BP(110)", "semiconductor": "BP", "semiconductor_face": "(110)", "contact": "Al", "contact_structure": "fcc", "contact_space_group": "Fm-3m", "spin": "none, so any magnetic order is left out", "terminating_element": null, "segregated_element": null, "method": "Periodic cells of alternating semiconductor and contact, each with two interfaces and its own orientation of the contact, which takes the strain. The learned potential PET-MAD chose each cell's endings and arrangement. Our DFT code then relaxed all but the semiconductor's middle in r²SCAN (PAW, 480 eV). A barrier joins r²SCAN's Fermi level to the bulk's HSE06 band edges through the electrostatic potential in that middle, with spin–orbit coupling in the valence edge. It and the interface energy are means of the cell's two interfaces. The interface energy is against the bulk semiconductor and the strained contact, whose strain energy is the learned potential's, at the chemical potentials given, which are in the middle of any range that is left free, and against the pure element for any added atoms. That with no reservoir has each cell at the potentials that favour it least, of those that the two crystals allow. A relaxation has settled once its forces are under 0.12 eV/Å and the next step promises under 0.03 eV, or once they are under 0.35 eV/Å and two steps have gained under 0.03 eV.", "check_against_measurements": {"summary": "The calculated electron barriers were compared with 84 published values, for cleanly laid metals and a few silicides on 16 semiconductors, and their difference between two semiconductors under one contact was 0.42 eV off (root mean square), or 0.38 eV without two partly finished cases. Diamond, SiC, GaN and ZnO were then set aside, as their barriers had been 0.6 to 1.2 eV off in separate checks of changing the contact, and on the other eleven it was 0.30 eV off, against 0.58 eV for predicting none, with barriers that were 0.16 eV too low on average, and nearly 0.4 eV on ZnS, ZnTe and CdTe. The difference between two contacts on one III–V crystal was worse than predicting none, and so was that between two nitrides or other such compounds on Si or Ge. On Ge, counting a later comparison, six of the seven contacts that were calculated under 0.35 eV measure 0.49 to 0.60. The ordered alloys, InAs, GaSb, AlSb, AlP, BP, BAs, BeTe, CdSe, the polar faces of CdS, compound contacts on any of these but Si and Ge, hole barriers, interface energies and the effect of changing the face are unchecked.", "properties": {"electron barrier": {"bar": "missed, with an error in a change of 0.42 eV, against a bar of 0.40 and 1.50 for predicting no change, once two partly finished cases are counted", "least_change_taken_as_resolved": "0.45 eV"}}, "failed": {"a barrier's change between two contacts on one III–V crystal": "an error in a change of 0.22 eV, against a bar of 0.40 and 0.17 for predicting no change", "a barrier's change between two nitrides or other such compounds on Si or Ge": "an error in a change of 0.36 eV, against a bar of 0.40 and 0.26 for predicting no change"}}, "notes": ["with one cell, the barrier is that of the arrangement found, and another search could give a different one", "every interface is clean and at 0 K; the search lets the outer 3 to 4 Å of each crystal mix, which for a reactive metal can take up most or all of the contact, as that may be only 11 Å thick", "the search is short and can miss the lowest arrangement, and the barriers have no image lowering or band bending", "the k-mesh is shifted to leave out the zone's centre, so states at a band's very edge aren't sampled; a negative barrier means that the Fermi level lies in the band, and its size is rough", "VASP supplied the band edges' small steps from the k-mesh to the true extrema, and the spin–orbit shift"], "caution": "Some of these results are doubtful; see the notes after them.", "electron_barrier_eV": 1.5, "hole_barrier_eV": 0.45, "hse06_band_gap_eV": 1.95, "interface_energy_J_per_m2": 1.44, "interface_energy_with_no_reservoir_J_per_m2": 1.71, "values_are": "means over the cells", "cells_without_a_result": 0, "barrier_standard_error_eV": 0.14, "barrier_standard_error_is": "from the 0.14 eV by which such a contact's cells usually scatter", "chemical_potentials_against_the_elements_eV": {"B": -0.48, "P": -0.48, "Al": 0.0}, "cells": [{"contact_face": "(110)", "contact_strains_percent": [-1.7, -1.7], "area_angstrom2": 43.6, "formula": "Al36B37P40", "electron_barrier_eV": 1.5, "hole_barrier_eV": 0.45, "interface_energy_J_per_m2": 1.44, "rough_electron_barriers_at_the_semiconductors_upper_and_lower_faces_from_the_field_in_its_middle_eV": [1.57, 1.44], "k_mesh": [6, 4, 1], "largest_force_eV_per_angstrom": 0.102, "relaxation_settled": true, "thickest_mixed_layer_angstrom": 1.4, "contact_atoms": 36, "contact_atoms_over_3.6_angstrom_from_the_semiconductors": 23, "structure_from_the_learned_potential": {"lattice_angstrom": [[3.205, 4.532, 0.0], [-6.409, 4.532, 0.0], [-2.104, 3.797, 34.966]], "species": ["Al", "Al", "Al", "Al", "Al", "Al", "Al", "Al", "Al", "Al", "P", "Al", "Al", "P", "P", "B", "B", "P", "P", "P", "B", "B", "B", "P", "B", "P", "B", "P", "B", "P", "B", "P", "B", "P", "B", "P", "B", "P", "B", "P", "B", "P", "B", "P", "B", "P", "B", "P", "B", "P", "B", "P", "B", "P", "B", "P", "B", "P", "B", "P", "B", "P", "B", "P", "B", "P", "B", "P", "B", "P", "B", "P", "B", "P", "B", "P", "B", "P", "P", "B", "P", "B", "B", "P", "B", "P", "B", "P", "P", "Al", "Al", "Al", "Al", "Al", "Al", "Al", "Al", "Al", "Al", "Al", "Al", "Al", "Al", "Al", "Al", "Al", "Al", "Al", "Al", "Al", "Al", "Al", "Al"], "cartesian_positions_angstrom": [[-2.443, 2.616, -13.9], [-5.6, 4.844, -13.904], [-4.005, 7.124, -13.893], [-0.915, 4.85, -13.859], [1.5, 4.84, -12.634], [-1.626, 7.12, -12.462], [0.044, 2.538, -12.385], [-3.353, 4.983, -12.118], [-2.458, 2.572, -11.062], [-0.731, 4.703, -10.86], [-4.96, 6.046, -10.666], [-0.734, 0.717, -10.28], [-1.569, 6.685, -9.346], [-3.003, 3.576, -8.926], [-3.376, 8.038, -8.873], [1.544, 2.312, -8.852], [-1.56, 2.273, -8.796], [-0.029, 3.438, -8.805], [-4.815, 5.661, -7.263], [-1.607, 1.142, -7.206], [-3.188, 4.56, -7.214], [-0.005, -0.002, -7.2], [-0.0, 4.537, -7.182], [-1.586, 5.667, -7.187], [-1.599, 6.809, -5.604], [-3.209, 3.405, -5.62], [1.607, 2.253, -5.627], [-3.204, 7.928, -5.609], [-1.606, 2.276, -5.606], [0.008, 3.392, -5.603], [-3.205, 4.532, -4.006], [-1.602, 5.665, -4.006], [0.0, 0.0, -4.006], [-4.807, 5.665, -4.006], [0.0, 4.532, -4.006], [-1.602, 1.133, -4.006], [-1.602, 6.798, -2.403], [-3.205, 3.399, -2.403], [1.602, 2.266, -2.403], [-3.205, 7.931, -2.403], [-1.602, 2.266, -2.403], [0.0, 3.399, -2.403], [-3.205, 4.532, -0.801], [-1.602, 5.665, -0.801], [0.0, 0.0, -0.801], [-4.807, 5.665, -0.801], [0.0, 4.532, -0.801], [-1.602, 1.133, -0.801], [-1.602, 6.798, 0.801], [-3.205, 3.399, 0.801], [1.602, 2.266, 0.801], [-3.205, 7.931, 0.801], [-1.602, 2.266, 0.801], [0.0, 3.399, 0.801], [-3.205, 4.532, 2.403], [-1.602, 5.665, 2.403], [0.0, 0.0, 2.403], [-4.807, 5.665, 2.403], [0.0, 4.532, 2.403], [-1.602, 1.133, 2.403], [-1.602, 6.798, 4.006], [-3.205, 3.399, 4.006], [1.602, 2.266, 4.006], [-3.205, 7.931, 4.006], [-1.602, 2.266, 4.006], [0.0, 3.399, 4.006], [-3.206, 4.533, 5.625], [-1.603, 5.668, 5.619], [-0.002, -0.003, 5.614], [-4.807, 5.663, 5.62], [-0.002, 4.528, 5.603], [-1.608, 1.13, 5.598], [-1.62, 2.268, 7.182], [-0.005, 3.382, 7.197], [-1.603, 6.803, 7.229], [-3.206, 7.929, 7.226], [-4.804, 6.785, 7.235], [-3.213, 3.406, 7.246], [1.572, 5.661, 8.761], [-0.02, 4.521, 8.778], [-1.6, 5.665, 8.832], [-0.016, 0.017, 8.809], [-3.191, 4.539, 8.871], [-4.805, 5.662, 8.876], [-1.608, 2.237, 10.324], [-0.037, 3.347, 10.362], [1.563, 2.306, 10.429], [-3.395, 8.118, 10.524], [-2.988, 3.558, 10.615], [-1.6, 6.734, 11.008], [2.03, 5.308, 11.812], [-1.284, 4.302, 12.256], [-4.748, 6.155, 12.494], [-2.157, 6.428, 13.727], [-3.783, 4.083, 13.843], [1.1, 4.102, 13.956], [-0.519, 1.873, 14.059], [-1.377, 4.202, 15.167], [0.232, 6.424, 15.284], [-4.485, 6.375, 15.309], [-2.918, 8.629, 15.368], [1.039, 4.141, 16.752], [-2.119, 6.382, 16.773], [-0.533, 1.88, 16.789], [-3.719, 4.137, 16.737], [-4.538, 6.403, 18.187], [-1.337, 4.13, 18.176], [-2.943, 8.666, 18.185], [0.276, 6.41, 18.183], [-3.758, 4.148, 19.6], [-0.516, 1.851, 19.64], [-2.121, 6.4, 19.628], [1.06, 4.139, 19.618]]}, "structure_relaxed_in_r2scan": {"lattice_angstrom": [[3.205, 4.532, 0.0], [-6.409, 4.532, 0.0], [-2.068, 3.812, 34.835]], "species": ["Al", "Al", "Al", "Al", "Al", "Al", "Al", "Al", "Al", "Al", "P", "Al", "Al", "P", "P", "B", "B", "P", "P", "P", "B", "B", "B", "P", "B", "P", "B", "P", "B", "P", "B", "P", "B", "P", "B", "P", "B", "P", "B", "P", "B", "P", "B", "P", "B", "P", "B", "P", "B", "P", "B", "P", "B", "P", "B", "P", "B", "P", "B", "P", "B", "P", "B", "P", "B", "P", "B", "P", "B", "P", "B", "P", "B", "P", "B", "P", "B", "P", "P", "B", "P", "B", "B", "P", "B", "P", "B", "P", "P", "Al", "Al", "Al", "Al", "Al", "Al", "Al", "Al", "Al", "Al", "Al", "Al", "Al", "Al", "Al", "Al", "Al", "Al", "Al", "Al", "Al", "Al", "Al", "Al"], "cartesian_positions_angstrom": [[-2.448, 2.577, -13.904], [-5.64, 4.816, -13.918], [-4.037, 7.101, -13.899], [-0.919, 4.801, -13.857], [1.473, 4.832, -12.623], [-1.638, 7.047, -12.489], [0.024, 2.511, -12.386], [-3.4, 4.932, -12.166], [-2.479, 2.553, -11.063], [-0.78, 4.66, -10.858], [-4.948, 6.052, -10.663], [-0.733, 0.732, -10.252], [-1.552, 6.692, -9.302], [-2.995, 3.606, -8.919], [-3.369, 8.036, -8.873], [1.548, 2.315, -8.848], [-1.562, 2.282, -8.808], [-0.02, 3.43, -8.786], [-4.811, 5.672, -7.254], [-1.607, 1.143, -7.203], [-3.187, 4.578, -7.2], [-0.002, 0.006, -7.201], [0.006, 4.536, -7.176], [-1.579, 5.66, -7.164], [-1.598, 6.816, -5.596], [-3.21, 3.411, -5.617], [1.606, 2.26, -5.62], [-3.204, 7.933, -5.609], [-1.606, 2.282, -5.606], [0.011, 3.394, -5.6], [-3.205, 4.532, -4.006], [-1.602, 5.665, -4.006], [0.0, 0.0, -4.006], [-4.807, 5.665, -4.006], [0.0, 4.532, -4.006], [-1.602, 1.133, -4.006], [-1.602, 6.798, -2.403], [-3.205, 3.399, -2.403], [1.602, 2.266, -2.403], [-3.205, 7.931, -2.403], [-1.602, 2.266, -2.403], [0.0, 3.399, -2.403], [-3.205, 4.532, -0.801], [-1.602, 5.665, -0.801], [0.0, 0.0, -0.801], [-4.807, 5.665, -0.801], [0.0, 4.532, -0.801], [-1.602, 1.133, -0.801], [-1.602, 6.798, 0.801], [-3.205, 3.399, 0.801], [1.602, 2.266, 0.801], [-3.205, 7.931, 0.801], [-1.602, 2.266, 0.801], [0.0, 3.399, 0.801], [-3.205, 4.532, 2.403], [-1.602, 5.665, 2.403], [0.0, 0.0, 2.403], [-4.807, 5.665, 2.403], [0.0, 4.532, 2.403], [-1.602, 1.133, 2.403], [-1.602, 6.798, 4.006], [-3.205, 3.399, 4.006], [1.602, 2.266, 4.006], [-3.205, 7.931, 4.006], [-1.602, 2.266, 4.006], [0.0, 3.399, 4.006], [-3.21, 4.532, 5.622], [-1.606, 5.67, 5.621], [-0.004, -0.001, 5.614], [-4.806, 5.666, 5.618], [-0.007, 4.528, 5.602], [-1.611, 1.133, 5.6], [-1.619, 2.272, 7.189], [-0.005, 3.386, 7.195], [-1.609, 6.81, 7.23], [-3.209, 7.933, 7.226], [-4.808, 6.791, 7.232], [-3.214, 3.404, 7.238], [1.574, 5.662, 8.763], [-0.014, 4.526, 8.771], [-1.601, 5.656, 8.826], [-0.014, 0.023, 8.805], [-3.203, 4.547, 8.852], [-4.81, 5.666, 8.863], [-1.61, 2.256, 10.333], [-0.032, 3.352, 10.342], [1.556, 2.304, 10.434], [-3.399, 8.114, 10.516], [-3.015, 3.553, 10.583], [-1.618, 6.725, 11.015], [2.025, 5.293, 11.808], [-1.299, 4.216, 12.234], [-4.844, 6.113, 12.482], [-2.109, 6.393, 13.751], [-3.741, 4.084, 13.842], [1.09, 4.118, 13.978], [-0.548, 1.891, 14.049], [-1.374, 4.193, 15.196], [0.251, 6.42, 15.319], [-4.475, 6.405, 15.285], [-2.879, 8.66, 15.319], [1.078, 4.151, 16.746], [-2.099, 6.393, 16.738], [-0.506, 1.877, 16.764], [-3.711, 4.148, 16.718], [-4.512, 6.407, 18.131], [-1.309, 4.144, 18.102], [-2.922, 8.665, 18.147], [0.298, 6.402, 18.141], [-3.736, 4.132, 19.492], [-0.5, 1.846, 19.529], [-2.083, 6.39, 19.546], [1.076, 4.139, 19.582]]}}], "notes_on_the_results": {"notes": ["in cell 1 the two interfaces together are rich in the semiconductor's anions, as the search could choose among a face's endings and add atoms; a real contact with fewer to draw on could have another barrier", "the search could add or remove atoms at the chemical potentials given, as if from a reservoir, and the interface energy includes what that gained; had the two crystals been their only source, with pure elements left over, the same cells would give 1.71 J/m², or less if those elements reacted in turn"]}, "run_times": ["structure search with the learned potential PET-MAD (113 atoms): 386 s on 16 vCPUs (Intel Xeon).", "r²SCAN relaxation in our DFT code (113 atoms): 43 s on 16 vCPUs (AMD EPYC).", "r²SCAN single point in our DFT code (113 atoms): 164 s on 16 vCPUs (AMD EPYC)."]}